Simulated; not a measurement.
{"material": "amorphous SiO₂/largely crystalline HfO₂ with an oxide layer of Bi, at 10.9×10¹⁴ cations/cm²", "family": "thinner and thicker dipole layers between amorphous silica and largely crystalline hafnia", "design": {"dopant": "Bi", "codopant": null, "share": 50, "cations": 12}, "added_cations_1e14_per_cm2": {"Bi": 10.88}, "method": "Learned potentials made this structure. NEP89 quenched the two films, and PET-MAD relaxed them, and then, with every mass set to 25 u, melted the middle of the stack at 5000 K, held it at 3200 K for 4.5 ps, cooled it to 1400 K in 9 ps and then to 100 K, and relaxed it. r²SCAN at 500 eV (PAW, Γ point, dipole correction) then relaxed it for up to 12 steps, towards 0.12 eV/Å. Atoms tagged 0 stayed where the potentials put them, and those tagged 2 moved as one body. The undoped stacks' and crystalline oxides' values were calculated beforehand in the DFT code, with the same PAW files. A threshold shift is the vacuum step of a blank, which is the same stack with a layer of HfO₂, less this stack's. The blank's layer has as many cations as this one. What HSE06 adds to the blank is taken from a blank with eight. No cell was tested for whether bonds still join the silica to the hafnia.", "check_against_measurements": "At this dose the method failed its check. With La, Al and Y, mean shifts from the blank were 0.37 V off, where predicting no shift gives 0.29, though the three came out in the measured order. From the stack with no layer, which wasn't the check's zero, they were 0.20 V off. The measured values were interpolated or scaled from other doses, and the other elements and quantities are unchecked at this one. No measured shift was compared for Bi.", "limits": "There is no silicon channel, gate metal or fixed charge, and the layer was put at the interface by hand. The potentials have no explicit long-range electrostatics. PET-MAD's energies favour large dipoles more than r²SCAN's do, so it probably exaggerates differences between layers. The slab's free faces can set its gap. The melt's height is fixed by an assumed volume for each oxide, which the added thickness mostly repeats.", "note": "This is one small glass. Its step scatters from glass to glass by 0.6 to 1.2 V, depending on the layer, so only the mean of many is a prediction. A state's shares are as the DFT code divides it among the atoms, and another division would give other shares.", "zero_of_the_shifts": "The blank only adds HfO₂ to HfO₂, which should shift nothing, yet its vacuum step lies 0.41 ± 0.05 V from that of the stack with no layer, for an unknown cause. So the zero of these shifts is unsure by about that much, and those from the blank were mostly more negative than the measured ones.", "threshold_shift_of_all_cells_V": {"mean": -0.987, "standard_error": 0.062, "cells": 127, "mean_from_the_stack_with_no_layer": -0.577}, "r2SCAN": {"vacuum_step_hafnia_less_silica_eV": -1.362, "slab_gap_eV": 3.575, "highest_filled_state_shares": {"Si": 0.03, "O": 0.78, "Hf": 0.01, "Bi": 0.19}, "lowest_empty_state_shares": {"Si": 0.0, "O": 0.43, "Hf": 0.05, "Bi": 0.51}, "threshold_shift_V": -0.567, "largest_force_left_eV_per_angstrom": 0.066, "dopants": {"Bi": {"effective_coordination_number": 4.02, "oxygen_bond_angstrom": 2.215, "share_of_its_oxygens_on_Si": 0.45, "share_of_its_oxygens_on_Hf": 0.48}}, "Si_O_Si_bridges": 39, "oxygens_on_one_Si": 18, "O_O_bonds": 0}, "structure_from_the_learned_potentials": {"cell_angstrom": [10.5, 10.5, 32.0], "elements": "Si Si O O Si O O Si O Si Si Si O O O O Si Si O O O O Si O O O O O Si O Si O O O O O Si O Si O Si O O O O O O O O O Si O Si Si Si Si O Si O O O O O Si Si O O O O O O Si O Hf O Hf O O O O O O O O O Hf O Hf Hf O O O O O O Hf Hf O Hf Hf O O O O O O Hf Hf O Hf Hf Hf O O Hf O Hf O O Hf O Hf O O Hf Hf O Hf O O O O O O Hf O O O O Hf O Hf O O Bi O O O Bi O Bi O O O Bi Bi Bi O O Bi Bi O O O O Bi Bi Bi Bi O O O O O", "tags": "011000010001101000101101010110100101011010111000000101110001111011010101222121111121211212211212111121122221112122212222222212112221112211221111111111111111111111111111111111", "positions_angstrom": [[4.136, 7.156, 6.687], [8.575, 8.378, 16.463], [7.193, 1.643, 10.719], [8.192, 3.64, 9.005], [0.783, 10.255, 6.339], [3.46, 0.611, 9.371], [5.888, 6.121, 8.906], [4.189, 6.505, 12.092], [10.328, 5.417, 8.284], [1.398, 2.364, 6.832], [1.23, 7.497, 6.258], [1.512, 4.307, 16.629], [7.953, 6.864, 16.527], [1.045, 3.868, 6.408], [4.028, 2.614, 11.012], [9.166, 0.664, 9.204], [3.33, 0.616, 7.763], [4.938, 7.411, 9.302], [2.295, 5.634, 17.08], [4.761, 0.127, 7.224], [7.348, 9.25, 15.748], [9.221, 0.519, 14.961], [5.347, 4.935, 7.883], [3.182, 0.568, 12.072], [4.253, 4.158, 8.792], [8.501, 9.369, 11.498], [7.31, 9.97, 7.44], [1.347, 6.562, 10.253], [9.234, 7.953, 11.32], [4.71, 5.647, 6.568], [7.501, 3.2, 10.448], [0.608, 2.029, 8.213], [0.932, 1.259, 5.703], [1.022, 0.647, 10.448], [3.703, 7.352, 8.246], [3.846, 5.132, 11.293], [5.804, 9.42, 7.508], [6.125, 4.035, 10.516], [1.206, 2.793, 14.104], [8.168, 1.87, 7.058], [10.467, 1.588, 9.642], [9.794, 10.191, 6.935], [6.983, 1.373, 15.967], [9.761, 8.286, 15.362], [2.704, 7.138, 12.472], [0.265, 6.257, 5.814], [1.03, 7.616, 7.887], [5.348, 8.243, 6.44], [2.071, 10.156, 7.357], [5.714, 8.797, 9.012], [7.937, 3.423, 7.432], [10.184, 2.851, 10.546], [8.584, 0.428, 7.682], [2.527, 0.12, 10.624], [4.539, 3.993, 10.391], [1.703, 7.735, 11.348], [6.418, 3.913, 7.255], [10.377, 4.962, 6.721], [2.784, 7.264, 5.83], [4.742, 7.49, 10.894], [0.264, 8.147, 11.991], [8.164, 3.815, 11.825], [10.253, 2.851, 13.384], [0.256, 6.779, 9.052], [3.571, 2.14, 12.498], [8.923, 9.045, 17.896], [2.973, 2.084, 7.134], [9.518, 7.566, 9.735], [0.846, 8.879, 5.488], [8.989, 1.597, 18.175], [8.918, 4.305, 6.477], [7.618, 0.198, 15.052], [3.556, 0.301, 26.448], [10.176, 7.299, 24.985], [6.042, 2.05, 24.685], [9.117, 5.594, 22.246], [6.039, 5.549, 24.692], [5.006, 7.335, 22.878], [3.487, 1.07, 20.23], [7.594, 4.744, 21.328], [6.837, 1.938, 21.936], [1.067, 10.334, 19.246], [0.79, 9.047, 24.692], [9.54, 1.496, 20.628], [0.788, 5.55, 24.698], [0.893, 7.618, 21.009], [5.521, 2.373, 19.527], [2.263, 2.05, 26.077], [3.619, 2.666, 18.793], [8.804, 3.798, 26.453], [8.765, 2.055, 24.489], [4.655, 9.268, 20.509], [9.657, 0.263, 22.917], [3.518, 2.056, 24.493], [6.824, 0.346, 18.966], [10.175, 3.799, 24.982], [5.696, 0.72, 20.835], [5.028, 2.838, 17.106], [8.742, 10.362, 19.423], [8.69, 2.004, 22.389], [6.04, 9.048, 24.689], [2.229, 7.562, 19.476], [9.817, 3.725, 22.81], [3.516, 9.047, 24.496], [3.554, 3.799, 26.451], [8.762, 5.548, 24.496], [2.262, 5.548, 26.081], [3.86, 8.899, 22.35], [7.638, 7.143, 22.21], [8.646, 8.923, 22.37], [2.261, 9.048, 26.08], [3.036, 9.522, 19.316], [8.804, 0.302, 26.443], [8.803, 7.299, 26.455], [7.511, 9.048, 26.077], [2.481, 6.966, 22.181], [10.179, 0.3, 24.976], [6.363, 3.798, 26.502], [3.513, 5.548, 24.495], [7.512, 2.05, 26.073], [3.553, 7.298, 26.45], [4.928, 0.3, 24.978], [6.365, 0.301, 26.503], [1.113, 3.798, 26.509], [5.977, 5.915, 21.716], [7.51, 5.548, 26.08], [1.66, 9.563, 16.08], [6.801, 2.096, 17.868], [1.116, 0.3, 26.503], [1.113, 7.301, 26.512], [6.362, 7.3, 26.505], [8.516, 6.726, 12.044], [4.829, 0.108, 22.758], [1.38, 2.459, 19.302], [4.925, 3.799, 24.977], [8.765, 9.045, 24.494], [4.777, 4.469, 22.52], [5.158, 5.734, 17.262], [0.791, 2.051, 24.689], [4.925, 7.297, 24.979], [7.487, 9.993, 21.161], [3.602, 6.241, 18.526], [5.224, 6.36, 19.973], [2.116, 9.39, 21.414], [3.746, 9.664, 16.133], [4.597, 2.373, 13.708], [2.408, 9.002, 10.639], [6.946, 0.258, 13.573], [1.042, 1.12, 17.288], [2.448, 3.013, 17.036], [4.575, 4.034, 15.386], [8.961, 4.97, 14.015], [3.891, 8.388, 17.766], [5.16, 6.381, 13.33], [9.755, 3.474, 19.072], [8.01, 3.091, 14.03], [2.737, 4.933, 22.481], [7.665, 3.918, 18.033], [1.411, 1.415, 14.89], [0.358, 9.8, 14.343], [6.984, 5.931, 18.255], [1.453, 4.152, 14.986], [9.793, 8.905, 20.698], [3.328, 4.492, 19.494], [10.449, 5.856, 20.776], [6.648, 10.313, 11.552], [7.432, 6.46, 14.085], [1.324, 1.092, 21.012], [10.158, 4.487, 11.961], [2.195, 2.949, 12.818], [0.022, 4.02, 17.173], [6.575, 4.493, 14.888], [3.267, 0.507, 17.719], [10.152, 7.407, 22.859]]}, "structure_after_r2SCAN": {"cell_angstrom": [10.5, 10.5, 32.0], "elements": "Si Si O O Si O O Si O Si Si Si O O O O Si Si O O O O Si O O O O O Si O Si O O O O O Si O Si O Si O O O O O O O O O Si O Si Si Si Si O Si O O O O O Si Si O O O O O O Si O Hf O Hf O O O O O O O O O Hf O Hf Hf O O O O O O Hf Hf O Hf Hf O O O O O O Hf Hf O Hf Hf Hf O O Hf O Hf O O Hf O Hf O O Hf Hf O Hf O O O O O O Hf O O O O Hf O Hf O O Bi O O O Bi O Bi O O O Bi Bi Bi O O Bi Bi O O O O Bi Bi Bi Bi O O O O O", "tags": "011000010001101000101101010110100101011010111000000101110001111011010101222121111121211212211212111121122221112122212222222212112221112211221111111111111111111111111111111111", "positions_angstrom": [[4.136, 7.156, 6.687], [8.221, 8.216, 16.282], [7.072, 1.587, 10.547], [8.192, 3.64, 9.005], [0.783, 10.255, 6.339], [3.46, 0.611, 9.371], [5.888, 6.121, 8.906], [4.129, 6.491, 12.078], [10.328, 5.417, 8.284], [1.398, 2.364, 6.832], [1.23, 7.497, 6.258], [1.224, 4.052, 16.509], [7.577, 6.714, 16.37], [1.045, 3.868, 6.408], [3.966, 2.606, 10.991], [9.166, 0.664, 9.204], [3.33, 0.616, 7.763], [4.938, 7.411, 9.302], [2.023, 5.368, 16.964], [4.761, 0.127, 7.224], [7.0, 9.122, 15.602], [8.993, 0.36, 15.115], [5.347, 4.935, 7.883], [3.21, 0.476, 12.021], [4.253, 4.158, 8.792], [8.382, 9.221, 11.53], [7.31, 9.97, 7.44], [1.324, 6.523, 10.251], [9.19, 7.856, 11.275], [4.71, 5.647, 6.568], [7.444, 3.151, 10.411], [0.608, 2.029, 8.213], [0.932, 1.259, 5.703], [1.013, 0.628, 10.44], [3.703, 7.352, 8.246], [3.793, 5.126, 11.269], [5.804, 9.42, 7.508], [6.093, 4.027, 10.532], [1.059, 2.54, 14.001], [8.168, 1.87, 7.058], [10.468, 1.588, 9.638], [9.794, 10.191, 6.935], [6.649, 1.233, 15.889], [9.34, 8.068, 15.111], [2.656, 7.142, 12.459], [0.265, 6.257, 5.814], [1.03, 7.616, 7.887], [5.348, 8.243, 6.44], [2.071, 10.156, 7.357], [5.714, 8.797, 9.012], [7.937, 3.423, 7.432], [10.2, 2.862, 10.521], [8.584, 0.428, 7.682], [2.509, 0.074, 10.588], [4.505, 3.98, 10.39], [1.66, 7.712, 11.323], [6.418, 3.913, 7.255], [10.377, 4.962, 6.721], [2.784, 7.264, 5.83], [4.727, 7.479, 10.895], [0.214, 8.11, 11.954], [8.114, 3.648, 11.825], [10.108, 2.607, 13.294], [0.256, 6.779, 9.052], [3.518, 2.056, 12.449], [8.634, 8.846, 17.704], [2.973, 2.084, 7.134], [9.509, 7.586, 9.682], [0.846, 8.879, 5.488], [8.627, 1.388, 18.048], [8.918, 4.305, 6.477], [7.372, 0.095, 15.008], [3.199, -0.041, 26.259], [9.818, 6.957, 24.795], [5.685, 1.707, 24.495], [8.789, 5.266, 22.066], [5.682, 5.206, 24.502], [4.651, 6.995, 22.686], [3.132, 0.781, 20.077], [7.277, 4.409, 21.148], [6.496, 1.606, 21.787], [0.71, 10.065, 19.089], [0.433, 8.705, 24.503], [9.206, 1.187, 20.469], [0.431, 5.208, 24.508], [0.533, 7.316, 20.826], [5.162, 2.104, 19.427], [1.906, 1.708, 25.887], [3.272, 2.417, 18.674], [8.447, 3.456, 26.264], [8.408, 1.712, 24.3], [4.291, 8.957, 20.324], [9.31, -0.074, 22.727], [3.161, 1.714, 24.303], [6.482, 0.1, 18.81], [9.818, 3.457, 24.792], [5.344, 0.412, 20.688], [4.704, 2.694, 17.027], [8.392, 10.103, 19.266], [8.349, 1.686, 22.218], [5.683, 8.706, 24.5], [1.886, 7.277, 19.305], [9.491, 3.396, 22.622], [3.159, 8.705, 24.306], [3.196, 3.456, 26.262], [8.405, 5.206, 24.307], [1.904, 5.206, 25.892], [3.504, 8.562, 22.163], [7.3, 6.805, 22.055], [8.293, 8.599, 22.18], [1.904, 8.705, 25.89], [2.676, 9.254, 19.141], [8.447, -0.041, 26.254], [8.446, 6.957, 26.265], [7.154, 8.705, 25.888], [2.131, 6.635, 21.981], [9.822, -0.043, 24.787], [6.006, 3.456, 26.313], [3.156, 5.206, 24.305], [7.155, 1.708, 25.884], [3.196, 6.956, 26.26], [4.571, -0.043, 24.789], [6.008, -0.041, 26.313], [0.756, 3.455, 26.319], [5.655, 5.572, 21.574], [7.153, 5.205, 25.89], [1.283, 9.263, 15.939], [6.462, 1.916, 17.792], [0.758, -0.042, 26.313], [0.756, 6.959, 26.323], [6.005, 6.957, 26.316], [8.568, 6.543, 11.935], [4.474, -0.232, 22.581], [1.046, 2.186, 19.175], [4.568, 3.456, 24.788], [8.408, 8.703, 24.305], [4.447, 4.116, 22.345], [4.878, 5.542, 17.153], [0.434, 1.709, 24.5], [4.568, 6.955, 24.789], [7.123, 9.664, 20.991], [3.29, 5.994, 18.404], [4.919, 6.064, 19.844], [1.751, 9.088, 21.248], [3.37, 9.407, 15.953], [4.535, 2.31, 13.652], [2.366, 8.96, 10.584], [6.909, 0.265, 13.459], [0.699, 0.875, 17.152], [2.112, 2.741, 16.943], [4.42, 3.947, 15.288], [8.893, 4.814, 14.021], [3.541, 8.136, 17.597], [5.051, 6.343, 13.343], [9.44, 3.243, 18.93], [7.904, 2.953, 14.022], [2.411, 4.599, 22.245], [7.342, 3.748, 17.951], [1.271, 1.156, 14.779], [0.014, 9.639, 14.222], [6.691, 5.771, 18.153], [1.234, 3.916, 14.876], [9.423, 8.584, 20.497], [2.975, 4.244, 19.408], [10.105, 5.544, 20.575], [6.566, 10.269, 11.459], [7.348, 6.308, 14.003], [0.978, 0.796, 20.871], [10.086, 4.415, 12.019], [2.089, 2.759, 12.766], [-0.285, 3.803, 17.034], [6.43, 4.371, 14.808], [2.9, 0.242, 17.554], [9.819, 7.089, 22.661]]}, "run_times": ["melt and quench of 2 cells with the learned potential PET-MAD, 64 runs (174 atoms): 2,103 to 5,799 s each on 4 vCPUs (AMD EPYC, Intel Xeon).", "r²SCAN relaxation, 127 runs (174 atoms): 125 to 728 s each on 16 vCPUs (AMD EPYC, Intel Xeon).", "HSE06 single point, 4 runs (174 atoms): 515 to 901 s each on 16 vCPUs (AMD EPYC)."]}